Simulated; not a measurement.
{"formula": "CsK3Bi2O5", "space_group": "Cm", "property": "relaxed structure and formation energy", "method": {"name": "r²SCAN", "program": "dft", "known_error": "On oxides and halides in our tests, it missed measured formation enthalpies by 0.07 eV per atom and volumes by 1% on average. Its competing phases and elements may have used any of our builds. Put on one zero, their energies agreed within 0.13 meV per atom in nine of ten, but about one magnetic run in fifty ended in another state."}, "notes": ["A learned potential took the relaxation's first steps, and DFT finished it. No distortion of lower symmetry was looked for, except any that an order of spins or orbitals brings, so the crystal may be unstable against one.", "The values with spin–orbit coupling rest on a further run, with no atom moved. All the others leave it out. In our tests on four compounds of Pb, formation energies lay 0.12 eV per atom below measured enthalpies on average without the coupling, and 0.03 below with it.", "The hull is built from a list of measured and predicted phases of these elements, in the same method. Most of those were relaxed by a learned potential and then loosely by DFT, which in a few left the potential's cell as it was.", "Without spin–orbit coupling, which lowers free atoms of Tl, Pb, Bi and Po, the cohesive energy is too high.", "A label such as K1 counts that element's sites, in the structure's order.", "The formation energy is relative to bcc Cs, bcc K, rhombohedral Bi and O₂ molecules.", "Our list of phases has no other structure of this formula, so none was compared.", "With spin–orbit coupling a gap in r²SCAN is usually too narrow, so it needn't be nearer the real one than the gap without."], "values": {"formation_energy_eV_per_atom": -1.46, "energy_above_hull_meV_per_atom": 43, "cohesive_energy_eV_per_atom": 3.46, "band_gap_eV": 3.29, "gap_is_direct": false, "least_direct_gap_eV": 3.49, "density_g_per_cm3": 4.85, "volume_Å3_per_atom": 23.27, "magnetic_order": "none", "formation_energy_with_spin_orbit_eV_per_atom": -1.405, "band_gap_with_spin_orbit_eV": 3.12, "least_direct_gap_with_spin_orbit_eV": 3.35, "dimensions_of_bonding": 3, "is_polar": true, "nearest_neighbours_Å": {"Bi–O": 2.02, "K–O": 2.62, "Cs–O": 3.0}, "neighbours": {"Cs": "7 O (6 at 3.00 to 3.49 and 1 at 3.98 Å), 6 Bi at 3.76 to 3.99 Å and 2 K at 3.94 Å", "K1": "4 O (2 at 2.62 and 2 at 2.69 Å) [KO₄ square]", "K2": "6 O (2 at 2.78, 2 at 2.83 and 2 at 3.18 Å)", "K3": "7 O (3 at 2.70 to 2.76 and 4 at 3.16 to 3.17 Å)", "Bi1 and Bi2": "3 O at 2.02 to 2.14 Å [BiO₃ trigonal pyramid]", "O1": "2 Bi at 2.13 and 2.14 Å (129° apart), 1 K at 2.70 Å and 3 Cs (2 at 3.49 and 1 at 3.98 Å)", "O2": "1 Bi at 2.02 Å, 4 K (2 at 2.62 to 2.83 and 2 at 3.17 to 3.18 Å) and 1 Cs at 3.00 Å", "O3": "1 Bi at 2.02 Å, 4 K (3 at 2.69 to 2.78 and 1 at 3.16 Å) and 1 Cs at 3.25 Å"}, "shortest_distances_of_other_pairs_Å": {"K–K": 3.47, "K–Bi": 3.49, "Bi–Bi": 3.85}, "lowest_mixture_of_other_formulas": [{"formula": "K3BiO3", "space_group": "I-43m", "share_of_atoms": 0.424, "formation_energy_eV_per_atom": -1.521, "structure_is_from": "the Materials Project"}, {"formula": "KBiO2", "space_group": "C2/c", "share_of_atoms": 0.364, "formation_energy_eV_per_atom": -1.496, "structure_is_from": "the Materials Project"}, {"formula": "Cs3BiO3", "space_group": "P2_13", "share_of_atoms": 0.212, "formation_energy_eV_per_atom": -1.483, "structure_is_from": "the Materials Project"}], "energy_above_that_mixture_meV_per_atom": 43}, "structure": {"cell": {"a": 9.623, "b": 6.714, "c": 8.041, "beta": 99.76}, "sites": [["Cs", "2a", 0, 0, 0], ["K", "2a", 0.0116, 0, 0.5125], ["K", "2a", 0.3381, 0, 0.3802], ["K", "2a", 0.6631, 0, 0.6446], ["Bi", "2a", 0.3642, 0, 0.8364], ["Bi", "2a", 0.6712, 0, 0.2118], ["O", "2a", 0.5813, 0, 0.9498], ["O", "4b", 0.065, 0.2733, 0.2989], ["O", "4b", 0.3799, 0.226, 0.674]], "relaxed_in": "r²SCAN", "before_relaxation": {"source": "a calculated one from the Open Quantum Materials Database", "space_group": "Cm", "cell": {"a": 9.651, "b": 6.666, "c": 7.887, "beta": 98.34}, "sites": [["Cs", "2a", 0, 0, 0], ["K", "2a", 0.008, 0, 0.5206], ["K", "2a", 0.3331, 0, 0.3819], ["K", "2a", 0.655, 0, 0.6404], ["Bi", "2a", 0.355, 0, 0.8456], ["Bi", "2a", 0.6731, 0, 0.2078], ["O", "2a", 0.5752, 0, 0.9462], ["O", "4b", 0.0715, 0.2682, 0.3054], ["O", "4b", 0.3658, 0.2297, 0.6775]]}}, "notes_on_the_results": {"notes": ["Through its 3 O, each Bi shares a corner with 1 Bi (Bi–O–Bi 129°). That count leaves out Cs and K.", "No moments survive from a start with parallel spins.", "The band gap is indirect, from the zone-boundary point k = (1, 0, 0) to a point near k = (0.39, 0.34, −0.55). The least direct gap lies at the zone-boundary point k = (0.5, 0.5, −0.5). Here k is in the reciprocal axes of the conventional cell.", "Without spin–orbit coupling, a wide gap in r²SCAN of an oxide of Bi is typically within about 10% of the measured edge of absorption."]}, "run_times": {"relaxation_and_ground_state": ["The learned potential PET-MAD, first guess at the structure, which DFT may not use (11 atoms): 12 s on 4 vCPUs (AMD EPYC).", "r²SCAN single point, 3 runs (11 atoms): from 7 s (24 k-points) to 32 s (192 k-points) on 4 vCPUs (Intel Xeon), summing to 69 s.", "r²SCAN relaxation (11 atoms, 45 k-points, 5 steps): 22 s on 4 vCPUs (Intel Xeon).", "r²SCAN single point with band energies (11 atoms, 36 k-points, bands at 89 k-points): 11 s on 16 vCPUs (Intel Xeon).", "r²SCAN single point with band energies, 3 runs (11 atoms, 36 k-points): from 13 s (bands at 17 k-points) to 22 s (bands at 48 k-points) on 4 vCPUs (Intel Xeon), summing to 55 s.", "r²SCAN+SOC single point with band energies, 2 runs (11 atoms, 24 k-points): 11 s (bands at 13 k-points) and 16 s (with a search for the band edges over many further k-points) on 16 vCPUs (Intel Xeon).", "Together these used 21 vCPU-minutes."]}}